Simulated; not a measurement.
{"property": "formation energy and charge levels of a defect in a 2D semiconductor or insulator", "host": "monolayer WSe₂ (2H)", "formula": "WSe2", "defect": "Cd on a site of W", "symbol": "Cd_W", "series": ["Atoms on a site of W, in monolayer WSe₂, with what is put in changing", "Monolayers with Cd on the site of a cation, with the host changing"], "method": "Plane-wave PAW DFT in our DFT code, on a free-standing monolayer that repeats only in its plane, with no symmetry and no vibrations. r²SCAN+rVV10 made 69 rough relaxations in a cell of 48 sites at one k-point, from different sites, remade bonds, random moves and net spins, and from the lowest neutral shapes among 120 relaxations in the learned potential PET-MAD and in another. r²SCAN+rVV10 relaxed the lowest few at each charge in the main cell of 108 sites at Γ, and HSE06, which has no dispersion here, relaxed the lowest few of those, and each charge's shape at the next. r²SCAN+rVV10 also tried HSE06's lowest. rev-vdW-DF2 relaxed only r²SCAN+rVV10's lowest, or failing that HSE06's. Each of these three functionals has its own lattice, which is held. Forces were brought under 0.025 eV/Å. The charges from −2 to +2 were tried. The screened hybrid is a single point on HSE06's structure. It is r²SCAN with a share of exact exchange that follows the sheet's calculated screening, from 6% at short range to 100% at long range. Spin–orbit coupling is only in the values that name it, which are single points with any moment along the normal. Each listed charge's lowest state in the main cell was tested by our DFT code's search for lower electronic states. A charged cell is corrected to a lone defect by our own form of the dielectric-slab correction (after Komsa and others, Phys. Rev. X 4, 031044), with r²SCAN+rVV10's static polarisabilities and the far atoms' potentials.", "lab_check_and_known_error": "This kind missed its lab check for levels, sites and ionisation energies, and passed it for the type of doping. The levels were measured by tunnelling in Mo and W dichalcogenides on substrates, while these sheets are free, and are themselves uncertain by 0.1 to 0.35 eV. With spin–orbit shifts added, HSE06's one-electron levels missed 21 measured depths by 0.30 eV on average (14% of the gap, against a mark of 10%), mostly by being shallower, and ordered 87% of clearly different pairs rightly. Its charge transition levels missed 12 by 0.29 eV (15%), the screened hybrid's by 0.27 (14%), and both ordered only 55% rightly. HSE06 had the measured type of doping in 24 of 26 cases, and the site, shape or spin in 10 of 14, some of them measured on thicker crystals, and two hosts' ionisation energies missed by 3% on average. Before doubtful measurements were set aside those were 25 of 29, 10 of 15 and, for three hosts, 6%. No formation energy was checked against a measurement. In r²SCAN+rVV10, and mostly in Mo and W dichalcogenides, a cell about twice as large moved formation energies and levels by 0.02 eV on average (under 1% of the mean energy or gap), though a shallow carrier's can move by 0.2. In that functional VASP repeated 49 formation energies to 0.02 eV on average (0.7% of their mean size), and 99 levels to under 0.01 eV (0.3% of the gap). In 59 cases from across this kind, a search with three times the starts found an HSE06 state that was over 0.1 eV lower (4% of a typical gap) at 10 of 195 charges, by up to 0.85 eV, though at none in a Mo or W dichalcogenide.", "definitions": "A defect counts as named while its guests stay near their sites and no other atom leaves its own by most of a bond. Other defects of the same atoms, such as swaps, weren't searched in full. Charge transition levels are thermodynamic, between the lowest shapes and spins found at each charge, and include the weakly screened energy of charging a sheet in vacuum. Of the band gaps, only the screened hybrid's and G₀W₀'s have that energy too, so a level just beyond another method's edge (a negative depth) can be inside a free sheet's gap. The screened hybrid's depths can be a few tenths of an eV too large, as its gap is mostly wider than G₀W₀'s and lacks spin–orbit coupling. A substrate or a dielectric would narrow the gap, and make donors and acceptors shallower. A carrier spreads over the cell if its mean weight on the outer half of the atoms is over 60% of that on all. A charge that is only such a carrier isn't counted, and a method that doesn't hold a charge has no value for its levels. A defect that is positive at mid-gap acts as a donor, and one that is negative as an acceptor, while a neutral one may still be a deep trap. There two charges are given where a level lies within 0.1 eV, and a neutral defect's spread carrier counts as given up. The screening length is 2π times the in-plane polarisability. One-electron levels are Kohn–Sham eigenvalues above that method's valence band, aligned by the far atoms with no charge correction. They're among the ten bands on either side of the last filled one, less those that spread over the cell. Without spin or spin–orbit coupling each holds two electrons. HSE06's solid reservoirs have r²SCAN+rVV10's cells, which are scaled to its own minimum unless they hold layers, chains or molecules. In a limit that is rich in one of the host's elements, the monolayer sets the other's, and no further compound is considered. A method in which the monolayer is unstable against its elements has no such limits. Heights count from the bent sheet, and nearest atoms are in Å from the defect's middle, with z along the normal. Moments are Hirshfeld's. A small v is a vacancy.", "notes": ["Cd_W(0) has another spin within 0.05 eV in HSE06, so its spin is undecided.", "Cd_W(0) ended with other moments in r²SCAN+rVV10 with spin–orbit coupling than it started with.", "Cd_W(-1) has another spin within 0.05 eV in HSE06, so its spin is undecided.", "Cd_W(-2) is counted, in r²SCAN+rVV10 and the runs that start from it, with a net spin of 0 μB.", "Cd_W(-2) has another spin within 0.05 eV in HSE06, so its spin is undecided.", "In HSE06 the level to the charge +2 lies well inside the valence band, and isn't listed."], "host_values": {"lattice_constants_Å": {"HSE06": [3.287], "r²SCAN+rVV10": [3.299], "rev-vdW-DF2": [3.304]}, "bonds_in_HSE06_Å": {"W–Se": [2.52]}, "band_gap_eV": {"HSE06": 2.08, "screened hybrid": 2.58, "r²SCAN+rVV10": 1.7, "rev-vdW-DF2": 1.6, "r²SCAN+rVV10 with spin–orbit coupling": 1.41, "G₀W₀ from r²SCAN, on HSE06's structure": 2.35}, "valence_band_from_the_vacuum_eV": {"HSE06": -5.47, "screened hybrid": -5.77, "r²SCAN+rVV10": -5.34, "rev-vdW-DF2": -5.31, "r²SCAN+rVV10 with spin–orbit coupling": -5.09}, "static_screening_length_in_r²SCAN+rVV10_Å": 44.1, "formation_energy_eV_per_formula_unit": {"HSE06": -1.94, "r²SCAN+rVV10": -1.62, "rev-vdW-DF2": -1.48}}, "formation_energy_when_neutral_eV": {"from hcp Cd and bcc W": {"HSE06": 4.99, "r²SCAN+rVV10": 4.47, "rev-vdW-DF2": 4.56}, "on the two limits": "They are lower bounds, since a guest's own compounds with the host's elements may form first, which can raise them by several eV.", "W-rich, with Cd from hcp Cd": {"HSE06": 4.99, "r²SCAN+rVV10": 4.47, "rev-vdW-DF2": 4.56}, "Se-rich, with Cd from hcp Cd": {"HSE06": 3.05, "r²SCAN+rVV10": 2.85, "rev-vdW-DF2": 3.08}}, "charge_with_the_Fermi_level_at_mid_gap": {"HSE06": "0 or -1", "screened hybrid": "0 or -1", "r²SCAN+rVV10": "0 or -1", "rev-vdW-DF2": "0 or -1"}, "charges_stable_within_the_gap": {"HSE06": [1, 0, -1], "screened hybrid": [1, 0, -1, -2]}, "charge_transition_levels": [{"transition": "(+1/0)", "from_the_vacuum_eV": {"HSE06": -5.29, "screened hybrid": -5.31, "r²SCAN+rVV10": -5.29, "rev-vdW-DF2": -5.28, "r²SCAN+rVV10 with spin–orbit coupling": -5.23}, "above_the_valence_band_eV": {"HSE06": 0.18, "screened hybrid": 0.46, "r²SCAN+rVV10": 0.06, "rev-vdW-DF2": 0.03, "r²SCAN+rVV10 with spin–orbit coupling": -0.14}, "below_the_conduction_band_eV": {"HSE06": 1.89, "screened hybrid": 2.12, "r²SCAN+rVV10": 1.65, "rev-vdW-DF2": 1.57, "r²SCAN+rVV10 with spin–orbit coupling": 1.55}}, {"transition": "(0/-1)", "from_the_vacuum_eV": {"HSE06": -4.46, "screened hybrid": -4.48, "r²SCAN+rVV10": -4.47, "rev-vdW-DF2": -4.43, "r²SCAN+rVV10 with spin–orbit coupling": -4.41}, "above_the_valence_band_eV": {"HSE06": 1.02, "screened hybrid": 1.28, "r²SCAN+rVV10": 0.87, "rev-vdW-DF2": 0.88, "r²SCAN+rVV10 with spin–orbit coupling": 0.68}, "below_the_conduction_band_eV": {"HSE06": 1.06, "screened hybrid": 1.29, "r²SCAN+rVV10": 0.83, "rev-vdW-DF2": 0.72, "r²SCAN+rVV10 with spin–orbit coupling": 0.73}}, {"transition": "(-1/-2)", "caution": "Some of these results are doubtful; see the notes after them.", "from_the_vacuum_eV": {"HSE06": -3.32, "screened hybrid": -3.34, "r²SCAN+rVV10": -3.38, "rev-vdW-DF2": -3.49, "r²SCAN+rVV10 with spin–orbit coupling": -3.38}, "above_the_valence_band_eV": {"HSE06": 2.16, "screened hybrid": 2.42, "r²SCAN+rVV10": 1.96, "rev-vdW-DF2": 1.83, "r²SCAN+rVV10 with spin–orbit coupling": 1.71}, "below_the_conduction_band_eV": {"HSE06": -0.08, "screened hybrid": 0.15, "r²SCAN+rVV10": -0.26, "rev-vdW-DF2": -0.23, "r²SCAN+rVV10 with spin–orbit coupling": -0.3}, "notes_on_the_results": {"caution": ["At the charge -2, r²SCAN+rVV10 has another shape or spin than HSE06, and rev-vdW-DF2 starts from that."]}}], "agreement_of_the_methods": "HSE06, r²SCAN+rVV10 and rev-vdW-DF2 agree on the sign of the formation energy from the elements, and span 0.52 eV, or 10% of the largest. HSE06, screened hybrid, r²SCAN+rVV10 and rev-vdW-DF2 agree on its charge at mid-gap, though a level lies close to there. From the vacuum, the 4 functionals' (+1/0) levels span 0.03 eV, or 1% of HSE06's gap. From the vacuum, the 4 functionals' (0/-1) levels span 0.05 eV, or 2% of HSE06's gap. From the vacuum, the 4 functionals' (-1/-2) levels span 0.17 eV, or 8% of HSE06's gap.", "states": [{"charge": 1, "method": "HSE06", "net_spin_μB": 1, "structure": "One Cd lies on a site of W, with 6 Se at 2.72 Å and 6 W at 3.40 (×4) and 3.45 (×2) Å.", "largest_moments_μB": ["W 0.34", "W 0.34"], "Bader_charges_e": ["Cd +0.79"], "one_electron_levels_in_the_gap_eV": {"HSE06": ["0.17: up, filled, 65% on W, 33% on Se", "0.74: up, empty, 61% on W, 36% on Se", "0.86: up, empty, 63% on W, 33% on Se", "1.81: up, empty, 73% on W, 26% on Se", "0.77: down, empty, 61% on W, 37% on Se", "0.83: down, empty, 63% on W, 34% on Se", "1.20: down, empty, 65% on W, 31% on Se", "1.98: down, empty, 72% on W, 28% on Se"], "r²SCAN+rVV10 with spin–orbit coupling": ["0.24 (×2): empty", "0.31: empty", "0.42: empty", "0.55: empty", "1.19: empty"]}, "charge_correction_eV": 0.7, "nearest_atoms": ["Cd 0.00 0.00 0.00", "Se 1.81 -1.10 1.70", "Se -1.81 -1.10 1.70", "Se 1.81 -1.11 -1.70", "Se -1.81 -1.11 -1.70", "Se 0.00 2.12 -1.71", "Se 0.00 2.12 1.71", "W -3.39 -0.14 0.00", "W 3.39 -0.14 0.00", "W -1.64 2.98 0.00", "W 1.64 2.98 0.00", "W -1.72 -2.99 0.00", "W 1.72 -2.99 0.00"], "next_states_found": [{"higher_by_eV": {"HSE06": 0.35}, "net_spin_μB": 3, "structure": "One Cd lies 0.07 Å sideways from a site of W, with 6 Se at 2.68 (×2) and 2.70 (×4) Å and 6 W at 3.34 (×2) and 3.46 (×4) Å."}]}, {"charge": 0, "method": "HSE06", "net_spin_μB": 2, "structure": "One Cd lies on a site of W, with 6 Se at 2.72 Å and 6 W at 3.38 (×2), 3.42 (×2) and 3.44 (×2) Å.", "largest_moments_μB": ["W 0.42", "W 0.41", "W 0.30", "W 0.30", "Se 0.06", "Se 0.06", "Cd 0.05"], "Bader_charges_e": ["Cd +0.80"], "one_electron_levels_in_the_gap_eV": {"HSE06": ["0.25: up, filled, 63% on W, 35% on Se", "0.32: up, filled, 62% on W, 35% on Se", "0.93: up, empty, 62% on W, 35% on Se", "1.83: up, empty, 73% on W, 27% on Se", "0.06: down, filled, 85% on Se, 10% on W, 5% on Cd", "0.99: down, empty, 59% on W, 38% on Se", "1.14: down, empty, 64% on W, 33% on Se", "1.46: down, empty, 65% on W, 32% on Se"], "r²SCAN+rVV10 with spin–orbit coupling": ["0.13 (×2): filled", "0.43 (×2): empty", "0.65 (×2): empty"]}, "nearest_atoms": ["Cd 0.00 0.00 0.00", "Se -1.82 -1.05 -1.71", "Se -1.82 -1.05 1.71", "Se 1.81 -1.10 1.70", "Se 1.81 -1.10 -1.70", "Se -0.05 2.12 -1.70", "Se -0.05 2.12 1.70", "W 3.37 -0.12 0.00", "W 1.58 2.99 0.00", "W -3.42 -0.05 0.00", "W -1.75 -2.93 0.00", "W 1.72 -2.97 0.00", "W -1.72 2.98 0.00"], "next_states_found": [{"higher_by_eV": {"HSE06": 0.01}, "net_spin_μB": 0, "structure": "One Cd lies 0.05 Å sideways from a site of W, with 6 Se at 2.72 Å and 6 W at 3.37 (×2), 3.43 (×3) and 3.44 Å. Its moments are opposed (a broken-symmetry state), so this isn't a true gap between multiplets."}, {"higher_by_eV": {"HSE06": 0.36}, "net_spin_μB": 4, "structure": "One Cd lies on a site of W, with 6 Se at 2.68 (×4) and 2.70 (×2) Å and 6 W at 3.39 (×3), 3.42 and 3.46 (×2) Å."}]}, {"charge": -1, "method": "HSE06", "net_spin_μB": 3, "structure": "One Cd lies on a site of W, with 6 Se at 2.71 Å and 6 W at 3.41 Å.", "largest_moments_μB": ["W 0.38", "W 0.38", "W 0.38", "W 0.38", "W 0.38", "W 0.38", "Cd 0.09"], "Bader_charges_e": ["Cd +0.82"], "one_electron_levels_in_the_gap_eV": {"HSE06": ["0.05 (×2): up, filled, 85% on Se, 10% on W, 5% on Cd", "0.38 (×2): up, filled, 60% on W, 38% on Se", "0.49: up, filled, 63% on W, 34% on Se", "1.83: up, empty, 72% on W, 28% on Se", "0.19 (×2): down, filled, 85% on Se, 10% on W, 5% on Cd", "1.38 (×2): down, empty, 61% on W, 36% on Se", "1.63: down, empty, 66% on W, 31% on Se"], "r²SCAN+rVV10 with spin–orbit coupling": ["0.01: filled", "0.09: filled", "0.30 (×2): filled", "0.70: empty", "0.85: empty", "0.96: empty", "1.27: empty"]}, "charge_correction_eV": 0.78, "nearest_atoms": ["Cd 0.00 0.00 0.00", "Se 1.82 -1.05 1.71", "Se 1.82 -1.05 -1.71", "Se 0.00 2.10 -1.71", "Se -1.82 -1.05 1.71", "Se -1.82 -1.05 -1.71", "Se 0.00 2.10 1.71", "W -3.41 -0.06 0.00", "W -1.65 2.98 0.00", "W -1.75 -2.93 0.00", "W 1.76 -2.93 0.00", "W 3.42 -0.06 0.00", "W 1.66 2.98 0.00"], "next_states_found": [{"higher_by_eV": {"HSE06": 0.04}, "net_spin_μB": 1, "structure": "One Cd lies on a site of W, with 6 Se at 2.71 Å and 6 W at 3.41 (×5) and 3.42 Å. Its moments are opposed (a broken-symmetry state), so this isn't a true gap between multiplets."}]}, {"charge": -2, "method": "HSE06", "net_spin_μB": 2, "structure": "One Cd lies on a site of W, with 6 Se at 2.70 (×4) and 2.72 (×2) Å and 6 W at 3.41 (×4) and 3.42 (×2) Å.", "largest_moments_μB": ["W 0.45", "W 0.45", "W 0.28", "W 0.28", "Cd 0.06"], "Bader_charges_e": ["Cd +0.83"], "one_electron_levels_in_the_gap_eV": {"HSE06": ["0.21: up, filled, 85% on Se, 10% on W, 5% on Cd", "0.24: up, filled, 85% on Se, 10% on W, 5% on Cd", "0.56: up, filled, 58% on W, 39% on Se", "0.60: up, filled, 60% on W, 37% on Se", "0.82: up, filled, 64% on W, 33% on Se", "1.99: up, empty, 66% on W, 33% on Se", "0.29: down, filled, 85% on Se, 10% on W, 5% on Cd", "0.34: down, filled, 85% on Se, 10% on W, 5% on Cd", "0.86: down, filled, 61% on W, 36% on Se", "1.57: down, empty, 59% on W, 38% on Se", "1.63: down, empty, 65% on W, 32% on Se"], "r²SCAN+rVV10 with spin–orbit coupling": ["0.06 (×2): filled", "0.11 (×2): filled", "0.41 (×2): filled", "0.55: filled", "0.62: filled", "0.93: empty", "0.98: empty"]}, "charge_correction_eV": 3.06, "nearest_atoms": ["Cd 0.00 0.00 0.01", "Se -1.80 -1.06 -1.70", "Se 1.80 -1.06 -1.70", "Se -1.80 -1.06 1.71", "Se 1.80 -1.06 1.71", "Se 0.00 2.11 -1.71", "Se 0.00 2.12 1.71", "W 3.39 -0.10 0.00", "W -1.68 -2.97 0.00", "W 1.68 -2.97 0.00", "W -3.40 -0.10 0.00", "W 1.65 3.00 0.00", "W -1.65 3.00 0.00"], "next_states_found": [{"higher_by_eV": {"HSE06": 0.0}, "net_spin_μB": 0, "structure": "One Cd lies on a site of W, with 6 Se at 2.70 (×4) and 2.72 (×2) Å and 6 W at 3.39 (×3), 3.41 and 3.43 (×2) Å. Its moments are opposed (a broken-symmetry state), so this isn't a true gap between multiplets."}]}], "run_times": ["r²SCAN+rVV10 single point in our DFT code (48 atoms): 18 s on 4 vCPUs (AMD EPYC).", "r²SCAN+rVV10 rough relaxations of the search, up to eight in turn, in our DFT code, 21 runs (48 atoms): 41 to 1,349 s each on 4 vCPUs (AMD EPYC, Intel Xeon).", "relaxations with a learned potential, and not DFT (48 atoms): 11 s on one shared H100.", "relaxations with the learned potential PET-MAD, and not DFT (48 atoms): 83 s on 16 vCPUs (Intel Xeon).", "r²SCAN+rVV10 single point in our DFT code, 7 runs (108 atoms): 36 to 138 s each on 16 vCPUs (AMD EPYC, Intel Xeon, Intel Xeon 6975P-C).", "r²SCAN+rVV10 relaxation in our DFT code, 13 runs (108 atoms): 71 to 708 s each on 16 vCPUs (AMD EPYC, Intel Xeon).", "HSE06 single point in our DFT code (108 atoms): 14 s on one H200.", "HSE06 relaxation in our DFT code, 14 runs (108 atoms): 13 to 30 s each on one H100.", "HSE06 search for a lower electronic state in our DFT code, 5 runs (108 atoms): 43 to 51 s each on one H100.", "r²SCAN+rVV10 search for a lower electronic state in our DFT code, 7 runs (108 atoms): 265 to 3,372 s each on 16 vCPUs (AMD EPYC, Intel Xeon).", "screened hybrid single point in our DFT code (108 atoms): 24 s on one H100.", "screened hybrid single point with a search for a lower electronic state in our DFT code, 5 runs (108 atoms): 44 to 156 s each on one H100.", "rev-vdW-DF2 single point in our DFT code (108 atoms): 27 s on 16 vCPUs (AMD EPYC).", "rev-vdW-DF2 relaxation with a search for a lower electronic state in our DFT code, 5 runs (108 atoms): 79 to 386 s each on 16 vCPUs (AMD EPYC, AMD EPYC 9755, Intel Xeon).", "r²SCAN+rVV10 spin–orbit single point in our DFT code (108 atoms): 14 s on one H100.", "r²SCAN+rVV10 spin–orbit single point with a search for a lower electronic state in our DFT code, 5 runs (108 atoms): 20 to 127 s each on one H100."]}